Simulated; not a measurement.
{"formula": "Lu3NiGa5", "space_group": "P-62m", "property": "electric field gradients and quadrupole couplings", "method": {"name": "r²SCAN", "program": "our DFT code", "known_error": "In our tests on 74 crystals, 83 quadrupole couplings of various elements lay typically 10% from the measured ones, and within 25% four times in five, though small ones can be far off."}, "notes": ["The gradients are for atoms at rest. Vzz is the tensor's principal value of largest size. A coupling is the size of eQVzz/h, for the isotope's tabulated quadrupole moment Q (Stone, IAEA, INDC(NDS)-0833, 2021). A site's number counts its element's sites in the structure's order.", "Spin–orbit coupling is left out, which can move the gradients at and beside Lu. In our tests it moved some heavy elements' by next to nothing, and Bi's in Bi₂Se₃ by over half.", "The gradient at Ni is less sure than the known error says. In our repeats of gradients over 0.3 × 10²¹ V/m² that passed our other checks, our DFT code's and VASP's sizes differed by over a quarter at 17 of 48 sites of Ni and 12 of 44 of Ir, against 4% of all others."], "caution": "Some of these results are doubtful; see the notes after them.", "structure": {"cell": {"a": 6.722, "c": 4.126}, "sites": [["Lu", "3f", 0.408, 0, 0], ["Ni", "1a", 0, 0, 0], ["Ga", "2d", "1/3", "2/3", 0.5], ["Ga", "3g", 0.764, 0, 0.5]], "relaxed_in": "r²SCAN", "starting_structure": "a calculated one from the Materials Project"}, "values": {"sites": {"Lu": {"Vzz_1e21_V_per_m2": -11.1, "asymmetry": 0.27, "isotope": "175Lu", "quadrupole_coupling_size_MHz": 937, "highest_NQR_line_MHz": 199}, "Ni": {"Vzz_1e21_V_per_m2": 2.62, "asymmetry": 0.0, "isotope": "61Ni", "quadrupole_coupling_size_MHz": 10.3, "highest_NQR_line_MHz": 5.14}, "Ga1": {"Vzz_1e21_V_per_m2": -8.62, "asymmetry": 0.0, "Vzz_axis": "along c", "isotope": "69Ga", "quadrupole_coupling_size_MHz": 35.6, "highest_NQR_line_MHz": 17.8}, "Ga2": {"Vzz_1e21_V_per_m2": -5.64, "asymmetry": 0.33, "Vzz_axis": "along c", "isotope": "69Ga", "quadrupole_coupling_size_MHz": 23.3, "highest_NQR_line_MHz": 11.9}}}, "ground_state": {"method": "r²SCAN", "program": "our DFT code", "energy_above_hull_meV_per_atom": 0, "magnetic_order": "none"}, "notes_on_the_results": {"notes": ["By Löwdin's projections, Ga1's p orbital along the axis of Vzz holds 0.97 electrons, and the two across it 0.73 each on average; Ga2's p orbital along the axis of Vzz holds 0.93 electrons, and the two across it 0.71 each on average. These counts move charge from anions to cations, so they compare only between sites with like neighbours, and to about 0.03 electron. In our tests such counts followed large changes of a gradient, but not always those of about 10%.", "At Lu and Ni, a coarser mesh of k-points may change the gradient by up to a quarter, or by 0.04 × 10²¹ V/m² where it is small."]}, "run_times": {"this_property": ["Our DFT code, r²SCAN single point with electric field gradients (9 atoms, 2,880 k-points): 31 s on 16 vCPUs (AMD EPYC).", "Our DFT code, r²SCAN single point with electric field gradients (9 atoms, 1,600 k-points): 70 s on 4 vCPUs (AMD EPYC).", "Our DFT code, r²SCAN single point (9 atoms, 768 k-points): 76 s on 4 vCPUs (AMD EPYC).", "Together these used 18 vCPU-minutes."]}}